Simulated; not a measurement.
{"formula": "FeV3(PO4)6", "space_group": "R3", "property": "surface energy and band edges", "of": {"face": "(1 0 -1 1)", "terminations": ["O, with O at 0.20 Å and P at 0.29 Å beneath it as cut", "O, with O at 0.20 Å and V at 0.32 Å beneath it as cut"]}, "method": {"name": "r²SCAN+U (U = 2.5 eV on Fe and 1 eV on V) on a slab", "program": "dft"}, "notes": ["The cut parts a slightly buckled plane of atoms, and a face that ends in the whole plane can have very different values.", "The cut breaks 4.8 V–O (1.81 to 1.91 Å), 3.2 Fe–O (1.98 to 2.00 Å) and 1.6 P–O (1.55 Å) bonds per nm², for the two new faces together.", "The slab's two sides differ, so its energy and stress are their means, and any pair of numbers is in the order of the terminations.", "With a U, the d or f electrons at a face may have several states, and no other was sought.", "The slab is bare and stoichiometric. A learned potential (PET-OMat) chose its cut.", "The remaining notes are on the crystal's structure and ground state.", "In our tests on oxides, the gap in r²SCAN with a U missed measured ones by 0.5 eV on average, and was about as often too wide as too narrow.", "r²SCAN+U can choose the wrong magnetic order, or give one to a crystal that really has none."], "caution": "Some of these results are doubtful; see the notes after them.", "structure": {"cell": {"a": 8.319, "c": 21.495}, "sites": [["Fe", "3a", 0, 0, 0.0007], ["V", "3a", 0, 0, 0.2222], ["V", "3a", 0, 0, 0.4995], ["V", "3a", 0, 0, 0.7186], ["P", "9b", 0.0499, 0.3868, 0.7762], ["P", "9b", 0.0594, 0.6726, 0.2771], ["O", "9b", -0.0186, 0.8115, 0.5503], ["O", "9b", 0.0638, 0.209, 0.7649], ["O", "9b", 0.07, 0.2199, 0.0554], ["O", "9b", 0.0043, 0.8246, 0.2707], ["O", "9b", 0.1419, 0.4927, 0.1194], ["O", "9b", 0.1828, 0.7419, 0.6169], ["O", "9b", 0.1561, 0.4745, 0.8365], ["O", "9b", 0.1937, 0.7334, 0.3327]], "relaxed_in": "r²SCAN+U (U = 2.5 eV on Fe and 1 eV on V)", "starting_structure": "a calculated one from the Materials Project", "slab": {"atoms": 102, "thickness_A": 20.5, "surface_cell": {"a": 8.32, "b": 8.63, "gamma": 118.8}}}, "values": {"mean_surface_energy_J_per_m2": null, "ionisation_energy_eV": null, "electron_affinity_eV": null}, "ground_state": {"method": "r²SCAN+U", "program": "dft", "energy_above_hull_meV_per_atom": 38, "magnetic_order": "ferromagnetic", "kind_of_order_is_decided_in_this_method": false}, "notes_on_the_results": {"notes": ["As cut, the slab has an electric field inside, from a polar cut or from charge that passes between its sides, and it wasn't relaxed. Another termination of this face needn't have one. Such a field tilts a slab's levels, and makes its energy depend on its thickness. So its figures are unreliable, and none is given as a value.", "The remaining notes are on the crystal's structure and ground state.", "The magnetic order is undecided, since the lowest states are too close to rank with confidence. The spins lie 8.3 Å or more apart and hardly couple, so they would be paramagnetic at all but the lowest temperatures.", "The gap depends on the order: in r²SCAN+U and on the same k-points, another state, with opposed spins and no net moment, has a gap that is 0.06 eV wider."], "on_the_method": {"known_error": "None applies, since it gives no value."}}, "run_times": {"this_property": ["The learned potential PET-OMat, first guess at the structure, which DFT may not use (34 atoms): 13 s on 4 vCPUs (AMD EPYC).", "The learned potential PET-OMat, screening and relaxations of candidate slabs, 7 runs: from 11 s (at most 96 atoms) to 15 min (at most 200 atoms, 11 faces) on 16 vCPUs, summing to 36 min.", "r²SCAN+U single point, 23 runs (spin-polarised): from 16 s (34 atoms, 36 k-points) to 46 min (102 atoms, 49 k-points, cell with vacuum) on 16 vCPUs, summing to 3.2 h.", "r²SCAN+U single point, 3 runs (170 atoms, 35 k-points, spin-polarised, cell with vacuum): 25 to 76 min each on 32 vCPUs (Intel Xeon), summing to 2.4 h.", "r²SCAN+U single point (34 atoms, 96 k-points, spin-polarised): 3.5 min on 4 vCPUs (AMD EPYC).", "r²SCAN+U relaxation in a fixed cell (68 atoms, 4 k-points, spin-polarised, cell with vacuum, 7 steps): 9 s on one H100 GPU.", "r²SCAN+U relaxation in a fixed cell, 6 runs (spin-polarised, cell with vacuum): from 5.7 min (102 atoms, 4 k-points, 9 steps) to 25 min (102 atoms, 20 k-points, 8 steps) on 16 vCPUs, summing to 63 min.", "r²SCAN+U relaxation in a fixed cell (170 atoms, 20 k-points, spin-polarised, cell with vacuum, 9 steps): 42 min on 32 vCPUs (Intel Xeon).", "r²SCAN+U single point with band energies, 2 runs (spin-polarised, cell with vacuum): 12 min (170 atoms, 12 k-points, bands at 17 k-points) and 37 min (102 atoms, 49 k-points, bands at 20 k-points) on 16 vCPUs.", "r²SCAN+U single point with band energies (34 atoms, 16 k-points, bands at 1 k-point, spin-polarised): 26 s on 4 vCPUs (Intel Xeon).", "r²SCAN+U single point with band energies (170 atoms, 35 k-points, bands at 17 k-points, spin-polarised, cell with vacuum): 37 min on 32 vCPUs (Intel Xeon).", "HSE06 single point with band energies (34 atoms, 16 k-points, bands at 4 k-points, spin-polarised): 2.5 min on 16 vCPUs (Intel Xeon).", "HSE06 single point, 3 runs (spin-polarised, cell with vacuum): from 5.4 min (68 atoms, 9 k-points) to 33 min (102 atoms, 6 k-points) on 16 vCPUs, summing to 46 min.", "Together these used 223 vCPU-hours and 9 s of an H100.", "These runs were for 4 cuts of its faces together."]}}